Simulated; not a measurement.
{"formula": "Rb2TlCeSe4", "space_group": "P2/m", "property": "relaxed structure and formation energy", "method": {"name": "r²SCAN+rVV10", "program": "dft", "known_error": "On compounds with a large volume per atom in our tests, it missed measured formation enthalpies by 0.06 eV per atom and volumes by 1.7% on average. Its competing phases and elements may have used any of our builds. Put on one zero, their energies agreed within 0.13 meV per atom in nine of ten, but about one magnetic run in fifty ended in another state."}, "notes": ["A learned potential took the relaxation's first steps, and DFT finished it. No distortion of lower symmetry was looked for, except any that an order of spins or orbitals brings, so the crystal may be unstable against one.", "The values with spin–orbit coupling rest on a further run, with no atom moved and the spins started along c. All the others leave it out.", "The hull is built from a list of measured and predicted phases of these elements, in the same method. Most of those were relaxed by a learned potential and then loosely by DFT, which in a few left the potential's cell as it was.", "Without spin–orbit coupling, which lowers free atoms of Tl, Pb, Bi and Po, the cohesive energy is too high.", "A label such as Rb1 counts that element's sites, in the structure's order.", "The formation energy is relative to bcc Rb, hcp Tl, fcc Ce and trigonal Se.", "Our list of phases has no other structure of this formula, so none was compared.", "r²SCAN leaves the 4f electron of trivalent Ce at the Fermi level, which can make an insulator a metal. A partly filled 4f shell has several states in r²SCAN, and a calculation can end in one that is up to 0.1 eV per atom above the lowest.", "r²SCAN+rVV10 can give a metal moments that are too large, or that the real one lacks, and can choose the wrong order.", "The moment on Ce is the spin alone, without the orbital moment, which opposes the spin and is usually larger."], "caution": "Some of these results are doubtful; see the notes after them.", "structure": {"cell": {"a": 7.467, "b": 4.261, "c": 8.349, "beta": 108.04}, "sites": [["Rb", "1a", 0, 0, 0], ["Rb", "1e", 0.5, 0.5, 0], ["Tl", "1f", 0, 0.5, 0.5], ["Ce", "1g", 0.5, 0, 0.5], ["Se", "2m", 0.2302, 0, 0.6976], ["Se", "2n", 0.273, 0.5, 0.2943]], "relaxed_in": "r²SCAN+rVV10", "before_relaxation": {"source": "a calculated one from the Alexandria database", "space_group": "P2/m", "cell": {"a": 7.717, "b": 4.368, "c": 8.35, "beta": 108.07}, "sites": [["Rb", "1a", 0, 0, 0], ["Rb", "1e", 0.5, 0.5, 0], ["Tl", "1f", 0, 0.5, 0.5], ["Ce", "1g", 0.5, 0, 0.5], ["Se", "2m", 0.2536, 0, 0.6968], ["Se", "2n", 0.2879, 0.5, 0.301]]}}, "values": {"formation_energy_eV_per_atom": -1.342, "energy_above_hull_meV_per_atom": 74, "cohesive_energy_eV_per_atom": 3.74, "band_gap_eV": 0.0, "states_at_fermi_level_per_eV_per_atom": 0.81, "unenhanced_sommerfeld_coefficient_mJ_per_K2_per_mol_of_atoms": 1.91, "density_g_per_cm3": 5.46, "volume_Å3_per_atom": 31.57, "magnetic_order": "antiferromagnetic", "kind_of_order_is_decided_in_this_method": false, "net_moment_μB_per_formula_unit": 0.0, "formation_energy_with_spin_orbit_eV_per_atom": -1.334, "band_gap_with_spin_orbit_eV": 0.0, "states_at_fermi_level_with_spin_orbit_per_eV_per_atom": 0.81, "dimensions_of_bonding": 3, "is_polar": false, "nearest_neighbours_Å": {"Tl–Se": 2.91, "Ce–Se": 2.93, "Rb–Se": 3.39}, "neighbours": {"Rb1": "6 Se (4 at 3.41 and 2 at 3.47 Å) [RbSe₆ octahedron, angles 77 to 103°]", "Rb2": "6 Se (2 at 3.39 and 4 at 3.44 Å) [RbSe₆ octahedron, angles 77 to 103°]", "Tl": "6 Se (4 at 2.91 and 2 at 3.05 Å) [TlSe₆ octahedron, angles 86 to 94°]", "Ce": "6 Se (4 at 2.93 and 2 at 2.97 Å) [CeSe₆ octahedron, angles 87 to 93°]", "Se1": "2 Tl at 2.91 Å, 1 Ce at 2.97 Å and 3 Rb (2 at 3.44 and 1 at 3.47 Å)", "Se2": "2 Ce at 2.93 Å, 1 Tl at 3.05 Å and 3 Rb (1 at 3.39 and 2 at 3.41 Å)"}, "lowest_mixture_of_other_formulas": [{"formula": "RbCeSe2", "space_group": "R-3m", "share_of_atoms": 0.5, "formation_energy_eV_per_atom": -2.017, "structure_is_from": "the Materials Project"}, {"formula": "RbTlSe2", "space_group": "I4/mcm", "share_of_atoms": 0.5, "formation_energy_eV_per_atom": -0.816, "structure_is_by_analogy": true}], "energy_above_that_mixture_meV_per_atom": 74}, "notes_on_the_results": {"notes": ["The states at the Fermi level are averaged over about 0.1 eV. Its bands overlap so little that this average may be what gives it most of them, so they and the Sommerfeld coefficient are only rough.", "Through its 6 Se, Tl shares edges with 2 Tl and 4 Ce. Through its 6 Se, Ce shares edges with 4 Tl and 2 Ce. That count leaves out Rb.", "The magnetic order is undecided, since the states that were compared may fill their orbitals differently.", "Any gap is under 0.05 eV, as the valence and conduction bands touch or nearly do."]}, "run_times": {"relaxation_and_ground_state": ["The learned potential PET-MAD, first guess at the structure, which DFT may not use (8 atoms): 8 s on 4 vCPUs (AMD EPYC).", "r²SCAN+rVV10 single point, 2 runs (8 atoms): 21 s (140 k-points, light settings) and 31 s (36 k-points, spin-polarised) on 4 vCPUs (Intel Xeon).", "r²SCAN+rVV10 single point, 7 runs (spin-polarised): from 13 s (8 atoms, 144 k-points, light settings) to 29 s (8 atoms, 360 k-points) on 16 vCPUs (Intel Xeon), summing to 2.2 min.", "r²SCAN+rVV10 relaxation (8 atoms, 144 k-points, spin-polarised, 7 steps): 44 s on 16 vCPUs (Intel Xeon).", "r²SCAN+rVV10 single point, 9 runs (spin-polarised): from 41 s (16 atoms, 64 k-points, light settings) to 7.3 min (32 atoms, 112 k-points) on 16 vCPUs (Intel Xeon), summing to 21 min.", "r²SCAN+rVV10 relaxation, 2 runs (spin-polarised, 5 steps): 3.8 min (16 atoms, 80 k-points) and 11 min (32 atoms, 42 k-points) on 16 vCPUs (Intel Xeon).", "r²SCAN+rVV10 single point with band energies (16 atoms, 224 k-points, bands at 162 k-points, spin-polarised): 4.7 min on 16 vCPUs (Intel Xeon).", "r²SCAN+rVV10 single point with density of states (16 atoms, 40 k-points, 320-point k-mesh for the density of states, spin-polarised): 95 s on 16 vCPUs (Intel Xeon).", "r²SCAN+rVV10+SOC single point with density of states (16 atoms, 40 k-points, 320-point k-mesh for the density of states): 43 min on 16 vCPUs (Intel Xeon).", "Together these used 23 vCPU-hours."]}}